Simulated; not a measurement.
{"formula": "TcCl3", "space_group": "R-3m", "property": "band gap and magnetic moments under pressure", "method": {"name": "r²SCAN+rVV10, from cells of slightly less and more volume with the shape and atoms relaxed, at 0 K", "program": "dft", "known_error": "In our tests of r²SCAN on nine mostly stiff crystals without moments, the gap's dE/d ln V was on average 1.0 eV from the measured one and its dE/dP 7 meV per GPa, though a soft crystal's error per GPa can be many times that, and those tests say nothing of a magnet's slopes."}, "notes": ["Its molecules, chains or layers are only weakly bound to one another, so the modulus, and any slope per GPa, is rough.", "The remaining notes are on the crystal's structure and ground state.", "Without a U, the gap in r²SCAN+rVV10 of a compound with moments on an open d shell can be several times too narrow.", "r²SCAN+rVV10 can choose the wrong magnetic order, or give one to a crystal that really has none."], "caution": "Some of these results are doubtful; see the notes after them.", "structure": {"cell": {"a": 10.191, "c": 19.999}, "sites": [["Tc", "18h", 0.0797, 0.9203, 0.2731], ["Cl", "18h", 0.1051, 0.8949, 0.1632], ["Cl", "18h", 0.1056, 0.8944, 0.3898], ["Cl", "18h", 0.1556, 0.8444, 0.7239]], "relaxed_in": "r²SCAN+rVV10", "starting_structure": "a measured one from the Crystallography Open Database"}, "values": {"gap_slope_with_pressure_meV_per_GPa": -67.2, "gap_slope_with_log_volume_eV": 0.78, "least_direct_gap_slope_with_log_volume_eV": 1.01, "log_moment_slope_with_log_volume": -0.34, "hydrostatic_bulk_modulus_GPa": 11.6}, "ground_state": {"method": "r²SCAN+rVV10", "program": "dft", "energy_above_hull_meV_per_atom": 0, "band_gap_eV": 0.97, "magnetic_order": "antiferromagnetic"}, "notes_on_the_results": {"notes": ["With 2% less and more volume (steps of 0.02 in ln V), and the shape and atoms relaxed, in the same magnetic order, the pressure changes by +0.25 and −0.22 GPa, which is a bulk modulus of 11.6 GPa. Each 1% of volume changes a by 0.00% and c by 1.01%.", "The r²SCAN+rVV10 gap changes by −18 meV when squeezed and by +14 meV when stretched, so dE/d ln V is 0.78 eV and dE/dP is −67.2 meV per GPa.", "The least direct gap changes by −23 meV when squeezed and by +18 meV when stretched, so its dE/d ln V is 1.01 eV and its dE/dP is −86.8 meV per GPa.", "The integral of the spin density's size, which is 0.24 μB per atom, changes by +0.67% when squeezed and by −0.70% when stretched, so d ln m/d ln V is −0.34.", "A slope of under 1 eV in the volume is within the method's error, so even its sign is unsure.", "The remaining notes are on the crystal's structure and ground state.", "In its magnetic order, a distortion strains the crystal by up to 0.4% and shifts atoms by up to 0.04 Å, which is averaged out in the structure that is given."]}, "run_times": {"this_property": ["r²SCAN+rVV10 relaxation in a fixed cell, 9 runs (24 atoms, 75 k-points, spin-polarised): from 42 s (1 step) to 3.5 min (8 steps) on 16 vCPUs (AMD EPYC), summing to 19 min.", "r²SCAN+rVV10 single point with band energies, 3 runs (24 atoms, 75 k-points, bands at 43 k-points, spin-polarised): 60 to 73 s each on 16 vCPUs (AMD EPYC), summing to 3.3 min.", "Together these used 5.9 vCPU-hours."]}}